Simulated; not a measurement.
{"formula": "MgTaNbO6", "space_group": "P2_12_12", "property": "dielectric response", "method": {"name": "r²SCAN perturbation theory, at 0 K", "program": "dft", "known_error": "In our tests against measurements, in r²SCAN, electronic permittivities under 5, in transition metals' compounds, were typically 10% off (4 crystals), and static ones under 20 were 4% off (85, mostly measured at room temperature)."}, "notes": ["The indices and the reflectance, at normal incidence, hold well below the gap and above the vibrations, and the polarisability is by Clausius and Mossotti's relation. A single permittivity is a mean over directions, and the single index and the reflectance follow from the mean electronic permittivity. The principal indices are listed lowest first, and the birefringence is their spread.", "Tensors have x along a and y in the plane of a and b, and a Born tensor is that of the atom at its site's listed position, with a row for each direction of the field. An element's sites are numbered in the structure's order.", "The listed frequencies are harmonic, at Γ and transverse, with each degenerate set given once. Stability away from Γ wasn't calculated.", "The static permittivity is for a cell that keeps its shape, so it leaves out any part from a piezoelectric strain.", "The values leave out spin–orbit coupling.", "The remaining notes are on the crystal's structure and ground state.", "In a wide-gap oxide of Ti, V, Nb, Ta, Mo or W, the gap in r²SCAN is typically 0 to 15% below the measured edge of absorption, by our tests."], "caution": "Some of these results are doubtful; see the notes after them.", "structure": {"cell": {"a": 5.034, "b": 14.202, "c": 5.715}, "sites": [["Mg", "2a", 0, 0, 0.0812], ["Mg", "2b", 0, 0.5, 0.5927], ["Ta", "4c", 0.0051, 0.3394, 0.0721], ["Nb", "4c", 0.005, 0.1588, 0.5659], ["O", "4c", 0.1593, 0.079, 0.3634], ["O", "4c", 0.1599, 0.4204, 0.8675], ["O", "4c", 0.1664, 0.7436, 0.375], ["O", "4c", 0.1712, 0.755, 0.8758], ["O", "4c", 0.1785, 0.0959, 0.8529], ["O", "4c", 0.1787, 0.4039, 0.3568]], "relaxed_in": "r²SCAN", "starting_structure": "a guess, made by putting other elements into another crystal's structure, and relaxing or resizing it with learned potentials"}, "values": {"static_permittivity": 19.6, "electronic_permittivity": 4.37, "ionic_permittivity": 15.3, "refractive_index": 2.09, "principal_refractive_indices": [2.008, 2.069, 2.192], "birefringence": 0.184, "reflectance_below_the_gap": 0.125, "electronic_polarisability_Å3_per_formula_unit": 12.9, "static_permittivity_tensor": [[27.9, 0, 0], [0, 13.2, 0], [0, 0, 17.9]], "electronic_permittivity_tensor": [[4.81, 0, 0], [0, 4.03, 0], [0, 0, 4.28]], "born_charges_e": [{"site": "Mg1", "mean": 2.7, "tensor": [[2.21, -0.04, 0], [-0.01, 3.4, 0], [0, 0, 2.49]]}, {"site": "Mg2", "mean": 2.7, "tensor": [[2.33, -0.04, 0], [0.09, 3.41, 0], [0, 0, 2.36]]}, {"site": "Ta", "mean": 5.79, "tensor": [[6.94, 0.24, 0.82], [0.34, 4.66, -0.12], [-0.69, 0.88, 5.77]]}, {"site": "Nb", "mean": 5.7, "tensor": [[6.81, -0.19, 0.78], [-0.25, 4.73, -0.03], [-0.61, -0.77, 5.57]]}, {"site": "O1", "mean": -2.11, "tensor": [[-1.69, 0.65, 0.44], [0.72, -2.39, -1.04], [0.69, -1.04, -2.26]]}, {"site": "O2", "mean": -2.16, "tensor": [[-1.73, -0.64, 0.42], [-0.69, -2.42, 1.0], [0.66, 0.99, -2.32]]}, {"site": "O3", "mean": -2.53, "tensor": [[-2.98, 1.29, 0.08], [1.03, -2.34, -0.97], [0.25, -1.28, -2.29]]}, {"site": "O4", "mean": -2.5, "tensor": [[-2.99, -1.28, 0.1], [-0.98, -2.19, 0.85], [0.39, 1.35, -2.31]]}, {"site": "O5", "mean": -2.46, "tensor": [[-3.29, -0.58, -1.09], [-0.43, -1.74, 0.33], [-1.01, 0.21, -2.34]]}, {"site": "O6", "mean": -2.43, "tensor": [[-3.34, 0.6, -1.11], [0.44, -1.71, -0.27], [-0.98, -0.19, -2.24]]}], "infrared_active_frequencies_cm-1": [67, 101, 110, 124, 134, 134, 136, 154, 163, 184, 194, 195, 199, 208, 213, 213, 221, 224, 231, 236, 238, 239, 256, 256, 265, 268, 269, 269, 282, 284, 302, 304, 310, 316, 324, 328, 335, 341, 344, 346, 357, 371, 384, 397, 401, 403, 408, 413, 423, 441, 442, 449, 454, 462, 466, 469, 473, 504, 507, 514, 521, 532, 574, 586, 615, 629, 631, 636, 693, 713, 717, 729, 816, 841, 850, 850, 860, 881, 910], "permittivity_that_each_adds": [0.01, 0.15, 0.0, 0.14, 0.0, 0.0, 0.41, 1.05, 0.03, 0.05, 0.01, 0.06, 0.0, 0.03, 0.19, 0.01, 1.73, 0.01, 0.0, 1.47, 0.58, 0.45, 0.67, 0.83, 0.0, 0.26, 0.44, 0.57, 0.0, 0.1, 0.22, 1.15, 0.01, 0.01, 0.66, 0.04, 0.06, 0.16, 0.45, 0.01, 0.01, 0.03, 0.0, 0.06, 0.19, 0.19, 0.0, 0.0, 0.03, 0.0, 0.23, 0.61, 0.0, 0.0, 0.04, 0.06, 0.08, 0.05, 0.0, 0.0, 0.11, 0.53, 0.2, 0.1, 0.0, 0.06, 0.09, 0.0, 0.0, 0.3, 0.1, 0.02, 0.04, 0.04, 0.02, 0.0, 0.0, 0.03, 0.0], "other_optical_frequencies_cm-1": [71, 87, 153, 171, 203, 220, 235, 258, 275, 288, 298, 313, 323, 342, 353, 411, 416, 461, 504, 526, 552, 590, 653, 684, 820, 907], "highest_polar_longitudinal_frequency_cm-1": 911}, "ground_state": {"method": "r²SCAN", "program": "dft", "energy_above_hull_meV_per_atom": 0, "magnetic_order": "none"}, "notes_on_the_results": {"notes": ["The k-mesh may be coarse for the vibrations. It wasn't refined further, since a small error in their forces would change the static permittivity by under 4%.", "Of the 15.3 that the ions add to the mean permittivity, 1.73 comes from the vibration at 221 cm⁻¹ (kinetic energy 80% O and 11% Ta) and 1.47 from that at 236 cm⁻¹ (67% O, 19% Nb and 12% Mg). The lowest vibration that adds 0.1 or more is at 101 cm⁻¹ (85% Ta and 12% O), and adds 0.15. The polar vibrations' mean frequency, weighted by what each adds and taken over inverse squares, is 241 cm⁻¹.", "The lowest optical vibration's kinetic energy is 55% Ta, 26% Nb and 19% O, and the highest one's 90% O."]}, "run_times": {"this_property": ["r²SCAN DFPT Γ-point phonons, permittivity and Born charges with their ground state (36 atoms, 24 k-points, further k-points of its own for the field's response): 3.1 min on 16 vCPUs (Intel Xeon)."]}}